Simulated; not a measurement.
{"formula": "Ba6BiP3", "space_group": "P2_1/m", "property": "band gap under pressure", "method": {"name": "r²SCAN+rVV10, from cells of slightly less and more volume with the shape and atoms relaxed, at 0 K", "program": "dft", "known_error": "In our tests of r²SCAN on nine mostly stiff crystals without moments, the gap's dE/d ln V was on average 1.0 eV from the measured one and its dE/dP 7 meV per GPa, though a soft crystal's error per GPa can be many times that."}, "notes": ["The slopes leave out spin–orbit coupling, which can change them.", "The remaining notes are on the crystal's structure and ground state.", "Without spin–orbit coupling, the gap in r²SCAN+rVV10 of a compound of Pb, Bi or Po can be far wider than the real one, as it is in PbTe and Bi₂Te₃.", "With spin–orbit coupling a gap in r²SCAN+rVV10 is usually too narrow, so it needn't be nearer the real one than the gap without."], "structure": {"cell": {"a": 12.933, "b": 4.862, "c": 13.396, "beta": 107.54}, "sites": [["Ba", "2e", 0.0304, 0.25, 0.3985], ["Ba", "2e", 0.1053, 0.25, 0.9461], ["Ba", "2e", 0.377, 0.25, 0.5454], ["Ba", "2e", 0.5799, 0.25, 0.9125], ["Ba", "2e", 0.7031, 0.25, 0.2414], ["Ba", "2e", 0.7829, 0.25, 0.7282], ["Bi", "2e", 0.4377, 0.25, 0.2985], ["P", "2e", 0.0415, 0.25, 0.1688], ["P", "2e", 0.3374, 0.25, 0.911], ["P", "2e", 0.8169, 0.25, 0.4945]], "relaxed_in": "r²SCAN+rVV10", "starting_structure": "a calculated one from the Alexandria database"}, "values": {"gap_slope_with_pressure_meV_per_GPa": -62.5, "gap_slope_with_log_volume_eV": 1.81, "least_direct_gap_slope_with_log_volume_eV": 1.81, "hydrostatic_bulk_modulus_GPa": 28.9}, "ground_state": {"method": "r²SCAN+rVV10", "program": "dft", "energy_above_hull_meV_per_atom": 18, "band_gap_eV": 0.69, "band_gap_with_spin_orbit_eV": 0.53, "magnetic_order": "none"}, "notes_on_the_results": {"notes": ["With 2% less and more volume (steps of 0.02 in ln V), and the shape and atoms relaxed, the pressure changes by +0.60 and −0.56 GPa, which is a bulk modulus of 28.9 GPa. Each 1% of volume changes a by 0.40%, b by 0.28% and c by 0.27%, and the angles too.", "The r²SCAN+rVV10 gap changes by −37 meV when squeezed and by +35 meV when stretched, so dE/d ln V is 1.81 eV and dE/dP is −62.5 meV per GPa.", "The gap stays direct, so the least direct gap has nearly the same slope."]}, "run_times": {"this_property": ["r²SCAN+rVV10 relaxation in a fixed cell, 9 runs (20 atoms, 48 k-points): from 17 s (3 steps) to 41 s (4 steps) on 16 vCPUs (AMD EPYC), summing to 4.9 min.", "r²SCAN+rVV10 single point with band energies, 3 runs (20 atoms, 36 k-points, bands at 18 k-points): 15 to 17 s each on 16 vCPUs (AMD EPYC), summing to 48 s.", "Together these used 91 vCPU-minutes."]}}